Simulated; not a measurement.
{"property": "binding of a point defect to a dislocation", "host": "Si", "host_structure": "diamond-cubic", "dislocation": "perfect screw dislocation", "burgers_vector": "1/2⟨110⟩, 3.85 Å long", "line": "⟨110⟩", "form": "glide set, reconstructed with a double period, which in r²SCAN lies 0.08 eV/Å above the lowest form found", "defect": "interstitial Mo", "series": ["Interstitials at the perfect screw dislocation (glide set) in Si, by defect", "Interstitial Mo at the dislocations of Si, by dislocation", "Interstitial Mo at the perfect screw dislocation (glide set) in diamond-cubic elements, by host"], "definition": "The defect's energy in the perfect crystal less that at its best place found at the core, each over the same cell without it, so that a positive value means attraction. The defect is defined by the atoms added and removed, and may take any shape. The main value has the Fermi level at the middle of each method's own gap, and on each side the charge that HSE06 makes stable there, among those found. The cores' own bands keep their filling.", "cell": "A periodic cell of 576 atoms, 15.4 Å long along the line, has two straight dislocations of opposite sign. Each lies 19 Å from the nearest other, and the cell was strained to cancel its mean stress, except along the line. They were begun undissociated, and the cell is too small for widely split partials. One dislocation takes the defect.", "method": "Plane-wave PAW DFT in our DFT code, at 0 K, with no vibrations or spin–orbit coupling. Every run has a cutoff of 330 eV (the middle of its fade, and below the program's default for many elements) and Gaussian smearing of 0.01 eV. r²SCAN relaxed the structures, at its own lattice. The values in HSE06 and a dielectric-dependent r²SCAN hybrid (8.5% exact exchange, which is 1/ε∞ in r²SCAN) are single points on those. Each supercell's energy follows our DFT code's search for lower electronic states, magnetic ones included. The reference is a perfect supercell of 576 atoms with the same length along the line. Forces are under 0.02 eV/Å, at the k-point (¼, ¼, ¼). Charged cells have Kumagai and Oba's correction, with r²SCAN's static permittivity (a mean of 11.7), and the two cells are aligned by the potential at the atoms farthest from the cores. A charge counts only where our own test finds its carriers bound to the defect, and not spread through the cell or along a core. A carrier that only a hybrid's own relaxation would trap is missed.", "search": "At the core the learned potential PET-MAD made 96 relaxations, from unlike hollows and other places and from random leaps. At each charge of the main search another learned potential relaxed 76 starts. In 160 more in all, the interstitial had changed places with a near atom. DFT relaxed 13 structures: the lowest of those, and at other charges its own lowest. The perfect crystal was searched likewise, with 2 in DFT.", "known_errors": "This kind of calculation missed its small check against measurements. In Si, r²SCAN binds neutral O 44% and neutral B 90% more strongly than measured, and neutral Au 53% more weakly, though measurements average over sites. A weaker check of sites, mostly against images of nitride alloys, passed with 9 of 10: in eight cases in GaN, AlN and diamond (four from one experiment) r²SCAN puts the solute on the observed side of the core, as its size alone would, and in GaN it picks the dislocation that gathers more Al, but not the one that gathers more Mg. Binding energies in other hosts, and the charge levels, are unchecked. In 15 repeats, a cell with 1.8 times the atoms changed r²SCAN's binding by 0.025 eV (3%) on average, and by up to 0.08 eV (20%) for a charged dopant in GaAs. In 5, a longer line changed it by 0.016 eV (1%) on average. In 29 random cases, two searches from different seeds, one twice as wide and neither with exchanges of atoms, gave main values within 0.05 eV in 25. For a vacancy and an interstitial in SiC they differed by 0.6 and 0.7 eV (19 and 66%). In 6 cases the energy at some charge differed by over 0.1 eV, so the other charges and the levels are less sure. On 67 bindings in 14 semiconductors, r²SCAN in VASP differed by 0.024 eV (2%) on average, and at most by 0.18 eV (43%), for Cu in InP. That leaves out five in which VASP ended in another spin state, and those in which it gave no value. In 58 tests of r²SCAN, PBEsol and RPBE on small cells, these settings gave forces within 0.5% of those at 600 eV with the default cores.", "charge": {"at_the_core": 0, "in_the_perfect_crystal": 0}, "binding_energy_eV": {"r²SCAN": 0.7, "HSE06": 0.73, "dielectric-dependent r²SCAN hybrid": 0.71}, "agreement": "All find attraction. They span 0.03 eV, or 4% of their mean size.", "by_charge": {"+2": {"r²SCAN at the core": "leaves holes in a band", "r²SCAN in the perfect crystal": "not calculated"}, "+1": {"r²SCAN at the core": "10 Si at 2.35–2.86 Å, 1.0 μB, and metastable, as freeing carriers to a band gains 0.19 eV", "r²SCAN in the perfect crystal": "10 Si at 2.44–2.79 Å, 1.0 μB"}, "0": {"r²SCAN at the core": "8 Si at 2.39–2.83 Å, 0.0 μB", "r²SCAN in the perfect crystal": "10 Si at 2.44–2.75 Å, 0.0 μB", "binding_eV": {"r²SCAN": 0.7, "HSE06": 0.73}}, "−1": {"r²SCAN at the core": "7 Si at 2.51–2.77 Å, 1.0 μB, but not stable while the clean core is neutral, so the core itself may hold these carriers", "r²SCAN in the perfect crystal": "not calculated"}, "−2": {"r²SCAN at the core": "leaves electrons in a band", "r²SCAN in the perfect crystal": "not calculated"}}, "charge_levels": {"about": "Transitions between the charges that count, in eV above the perfect crystal's valence edge, so with no shallow, hydrogen-like ones. HSE06 has only the charges that r²SCAN makes stable in or near its gap, at the core or in the crystal. The core's are given only within the window in which the clean core stays neutral, as judged by the clean array's bands and by opening a bond to trap two carriers.", "r²SCAN": {"crystal's_gap": 0.77, "in_the_perfect_crystal": {"+1/0": 0.08}, "window": [0.21, 0.57], "at_the_core": "none found", "binding_eV_with_the_Fermi_level_at_the_window's_ends": [0.7, 0.7]}, "HSE06": {"crystal's_gap": 1.15, "in_the_perfect_crystal": {"+1/0": 0.31}, "window": [0.22, 0.95], "at_the_core": "none found", "binding_eV_with_the_Fermi_level_at_the_window's_ends": [0.64, 0.73]}}, "by_place": {"about": "r²SCAN's binding at each unlike place that it relaxed, with the charge +1 there and in the perfect crystal. It leaves out 1 where the defect didn't hold that charge or the other dislocation changed, which may be lower.", "columns": ["x from the core's middle (Å)", "y", "the clean site's volume (% over the crystal's)", "nearest atoms", "binding (eV)"], "rows": [[5.0, 1.2, 1.0, "10 Si at 2.35–2.86 Å", 0.44], [1.2, -0.3, 3.2, "7 Si at 2.50–2.76 Å, with 3 μB, for 1 in the crystal", 0.19]]}, "structures_in_r²SCAN": {"about": "Of the main states. Atoms are given in Å from the guest, with z along the line, and at the core y normal to {111}. The crystal's nearest neighbours are 2.36 Å apart. An interstitial's clean site is the six nearest atoms of the clean cell. A Löwdin charge depends on its basis, and suits only a comparison of the two places.", "clean_core": {"period_ang": 7.7, "in_7.70_ang_of_line": {"rings_of_3_4_5_or_7_atoms": {"5": 4, "7": 8}, "atoms_without_their_four_usual_neighbours": {}}, "shortest_and_longest_bonds_ang": {"Si–Si": [2.29, 2.52]}, "least_and_greatest_bond_angle_deg": [92, 126]}, "at_the_core": {"ang_from_the_core's_middle": 1.9, "clean_site's_Voronoi_volume_percent_over_the_crystal's": 1.9, "electron's_potential_energy_at_the_clean_site_over_the_far_atoms'_eV": -0.08, "nearest_atoms": "8 Si at 2.39–2.83 Å", "host_atoms_that_moved_over_0.3_bonds": 0, "Lowdin_charge_e": 0.24, "moment_added_to_the_cell_muB": 0.0, "atoms": ["Mo 0.00 0.00 0.00", "Si 0.14 2.35 0.38", "Si -2.15 -0.78 0.76", "Si 1.65 -1.05 1.42", "Si 1.42 1.10 -1.95", "Si -2.06 1.60 0.78", "Si -0.50 -1.96 1.89", "Si 1.33 1.34 2.07", "Si -1.77 -0.66 -2.10", "Si 2.55 -1.87 -0.69", "Si 1.58 -1.11 -2.73", "Si -1.93 1.48 -3.07", "Si -3.10 2.35 -1.17", "Si -0.48 -1.92 -3.59", "Si -0.63 -4.11 0.82"]}, "in_the_perfect_crystal": {"nearest_atoms": "10 Si at 2.44–2.75 Å", "host_atoms_that_moved_over_0.3_bonds": 0, "Lowdin_charge_e": 0.1, "moment_added_to_the_cell_muB": 0.0, "relaxation_volume_from_the_cell's_pressure_ang3": 3.0, "atoms": ["Mo 0.00 0.00 0.00", "Si 1.15 -0.81 1.99", "Si 1.15 -0.81 -1.99", "Si -2.30 -0.81 0.00", "Si 0.00 2.44 0.00", "Si 2.24 -1.59 0.00", "Si -1.12 -1.59 1.94", "Si -2.24 1.59 0.00", "Si -1.12 -1.59 -1.94", "Si 1.12 1.59 1.94", "Si 1.12 1.59 -1.94"]}}, "run_times": ["r²SCAN relaxation of the host alone in the dipole's cell, with a search for lower electronic states, in our DFT code (576 atoms): 301 s on 32 vCPUs (AMD EPYC).", "a search of a defect's sites and shapes, with the learned potential PET-MAD, 2 runs (576 atoms): 209 to 268 s each on 16 vCPUs (AMD EPYC, Intel Xeon).", "r²SCAN relaxation of the defect in the dipole's cell, with a search for lower electronic states, in our DFT code, 13 runs (577 atoms): 46 to 143 s each on one H100.", "relaxations with a learned potential, and not DFT, 14 runs (577 atoms): 3 to 19 s each on one shared H100.", "r²SCAN relaxation of the host after the guest has left, in the dipole's cell, with a search for lower electronic states, in our DFT code (576 atoms): 30 s on one H100.", "HSE06 single point of the defect in the dipole's cell, with a search for lower electronic states, in our DFT code, 3 runs (577 atoms): 62 to 92 s each on one H100.", "HSE06 single point of the host alone in the dipole's cell, with a search for lower electronic states, in our DFT code (576 atoms): 44 s on one H200.", "r²SCAN relaxation of carriers that the clean core traps, in the dipole's cell, with a search for lower electronic states, in our DFT code, 2 runs (576 atoms): 362 to 719 s each on 32 vCPUs (AMD EPYC).", "dielectric-dependent r²SCAN hybrid single point of the defect in the dipole's cell, with a search for lower electronic states, in our DFT code (577 atoms): 106 s on one H100.", "dielectric-dependent r²SCAN hybrid single point of the host alone in the dipole's cell, with a search for lower electronic states, in our DFT code (576 atoms): 59 s on one H200.", "r²SCAN relaxation of the host alone in the perfect supercell, with a search for lower electronic states, in our DFT code (576 atoms): 321 s on 32 vCPUs (AMD EPYC).", "r²SCAN relaxation of the defect in the perfect supercell, with a search for lower electronic states, in our DFT code, 2 runs (577 atoms): 940 to 1,292 s each on 32 vCPUs (AMD EPYC).", "HSE06 single point of the defect in the perfect supercell, with a search for lower electronic states, in our DFT code, 2 runs (577 atoms): 57 to 118 s each on one H200.", "HSE06 single point of the host alone in the perfect supercell, with a search for lower electronic states, in our DFT code (576 atoms): 47 s on one H100.", "dielectric-dependent r²SCAN hybrid single point of the defect in the perfect supercell, with a search for lower electronic states, in our DFT code (577 atoms): 160 s on one H200.", "dielectric-dependent r²SCAN hybrid single point of the host alone in the perfect supercell, with a search for lower electronic states, in our DFT code (576 atoms): 56 s on one H200."]}